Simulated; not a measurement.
{"material": "Si₀.₂₅Ge₀.₇₅/Si on Si₀.₂₅Ge₀.₇₅(110)", "family": "junctions of silicon, germanium and tin", "design": {"substrate": "Si0.25Ge0.75", "face": "110", "first": "Si0.25Ge0.75", "second": "Si"}, "junction": "Si₀.₂₅Ge₀.₇₅/Si on Si₀.₂₅Ge₀.₇₅(110)", "substrate": "Si0.25Ge0.75", "face": "110", "method": "VASP. Each layer is strained to the substrate's lattice and relaxed in r²SCAN+rVV10. Its band edges are HSE06's, plus the shift that spin–orbit coupling gives the valence edge in r²SCAN. A superlattice of the two, relaxed in r²SCAN, lines them up. An alloy's conduction edge is the centre of its lowest unfolded valley. Its valence edge comes from the centre of its cell's three top levels, split again by the standard three-band formula, with its parents' calculated splitting under this strain and the cell's own strength of spin–orbit coupling.", "check_against_measurements": {"summary": "Against 19 measured junctions on (001), the barrier for holes missed by 0.10 eV on average, which passed narrowly. Most were measured by only one laboratory each, 17 have pure silicon as one side, and only three differ in tin, by up to 10%. The four barriers for electrons all join silicon to alloys with at most 35% germanium, so those in germanium-rich or tin alloys are unchecked, as are junctions of germanium with its tin alloys, the (110) face and the gaps.", "properties": {"barrier for holes": {"bar": "met", "least_change_taken_as_resolved": "0.2 eV"}, "barrier for electrons": {"bar": "missed, with only four measured junctions against the six needed, though those were 0.05 eV off on average", "least_change_taken_as_resolved": "0.2 eV"}}}, "limits": "The atoms are at rest and the interfaces abrupt. Each layer is taken as coherent and uniform, whether or not it could be grown so. This method's gaps are mostly too small, by up to about 0.3 eV in cubic III–V compounds, 0.5 in cubic II–VI ones and 0.9 in ZnO, so it can close a narrow gap that is really open. Against the centre of the top levels in cells of 256 atoms, in r²SCAN without spin–orbit coupling, an alloy's valence edge was mostly within 0.04 eV, but up to 0.12 too low in alloys of very unlike anions, whose highest, partly localised level lay up to 0.18 above it. The small cell also mixes the valleys, so the conduction edge can lie 0.3 eV above the cell's lowest level, and is then uncertain by about 0.1.", "definition": "A barrier is the step in energy that a carrier meets in passing from the first layer into the second, as the mean of the superlattice's two interfaces. For electrons it is the second layer's conduction edge less the first's, and for holes the first layer's valence edge less the second's.", "barriers_eV": {"HSE06": {"electrons": -0.466, "holes": 0.355}, "HSE06 with spin–orbit coupling": {"electrons": -0.466, "holes": 0.432}}, "alignment_as_calculated": "of type II, with electrons in the second layer and holes in the first, whose edges lie 0.48 eV apart", "first_layer": {"material": "Si0.25Ge0.75", "cell": "one special quasirandom structure of 32 atoms", "unstrained_a_by_Vegards_law_A": 5.596, "mean_strain_in_plane_percent": 0.0, "strain_along_growth_axis_percent": -0.17, "mean_tensile_stress_in_plane_GPa": 0.2, "mean_bond_lengths_A": {"Ge–Ge": 2.44, "Si–Ge": 2.403, "Si–Si": 2.367}, "band_gap_eV": {"HSE06": 1.021, "HSE06 with spin–orbit coupling": 0.943}, "HSE06_valleys_above_conduction_edge_eV": {"Δ": [0.02, 0.02, 0.0], "X": [0.15, 0.13, 0.08], "L": [0.09, 0.09, 0.1, 0.12], "Γ": [0.67]}, "splitting_of_top_two_valence_bands_from_its_parents_under_this_strain_eV": 0.0, "small_cells_own_highest_level_above_the_valence_edge_eV": 0.01, "structure_before_relaxing": {"cell_A": [[7.914, 0.0, 0.0], [0.0, 11.192, 0.0], [0.0, 0.0, 7.914]], "symbols": ["Ge", "Ge", "Ge", "Ge", "Ge", "Ge", "Ge", "Si", "Si", "Ge", "Ge", "Ge", "Ge", "Ge", "Ge", "Ge", "Ge", "Ge", "Ge", "Ge", "Ge", "Ge", "Si", "Ge", "Si", "Si", "Ge", "Ge", "Si", "Ge", "Si", "Si"], "positions_A": [[0.0, 0.0, 0.989], [0.0, 1.399, 2.968], [1.978, 2.798, 2.968], [1.978, 4.197, 0.989], [0.0, 0.0, 4.946], [0.0, 1.399, 6.925], [1.978, 2.798, 6.925], [1.978, 4.197, 4.946], [0.0, 5.596, 0.989], [0.0, 6.995, 2.968], [1.978, 8.394, 2.968], [1.978, 9.793, 0.989], [0.0, 5.596, 4.946], [0.0, 6.995, 6.925], [1.978, 8.394, 6.925], [1.978, 9.793, 4.946], [3.957, 0.0, 0.989], [3.957, 1.399, 2.968], [5.935, 2.798, 2.968], [5.935, 4.197, 0.989], [3.957, 0.0, 4.946], [3.957, 1.399, 6.925], [5.935, 2.798, 6.925], [5.935, 4.197, 4.946], [3.957, 5.596, 0.989], [3.957, 6.995, 2.968], [5.935, 8.394, 2.968], [5.935, 9.793, 0.989], [3.957, 5.596, 4.946], [3.957, 6.995, 6.925], [5.935, 8.394, 6.925], [5.935, 9.793, 4.946]]}, "structure_after_relaxing": {"cell_A": [[7.914, 0.0, 0.0], [0.0, 11.192, 0.0], [0.0, 0.0, 7.901]], "symbols": ["Ge", "Ge", "Ge", "Ge", "Ge", "Ge", "Ge", "Si", "Si", "Ge", "Ge", "Ge", "Ge", "Ge", "Ge", "Ge", "Ge", "Ge", "Ge", "Ge", "Ge", "Ge", "Si", "Ge", "Si", "Si", "Ge", "Ge", "Si", "Ge", "Si", "Si"], "positions_A": [[-0.005, 0.0, 0.983], [-0.003, 1.405, 2.972], [1.984, 2.832, 2.989], [1.982, 4.256, 0.987], [-0.035, -0.029, 4.943], [-0.026, 1.435, 6.905], [1.988, 2.839, 6.887], [2.009, 4.23, 4.938], [-0.012, 5.602, 0.979], [-0.006, 6.967, 2.944], [2.008, 8.352, 2.959], [1.986, 9.788, 0.987], [0.019, 5.573, 4.945], [-0.028, 6.996, 6.931], [1.983, 8.375, 6.916], [1.982, 9.781, 4.938], [3.962, 0.006, 0.98], [3.962, 1.399, 2.967], [5.933, 2.815, 2.959], [5.931, 4.227, 0.965], [3.992, -0.023, 4.947], [3.985, 1.429, 6.91], [5.928, 2.823, 6.916], [5.905, 4.203, 4.96], [3.969, 5.622, 1.004], [3.962, 6.947, 2.969], [5.904, 8.369, 2.99], [5.927, 9.759, 0.965], [3.94, 5.595, 4.92], [3.983, 6.973, 6.905], [5.93, 8.39, 6.888], [5.931, 9.753, 4.96]]}}, "second_layer": {"material": "Si", "cell": "four atoms", "unstrained_a_by_Vegards_law_A": 5.432, "mean_strain_in_plane_percent": 3.02, "strain_along_growth_axis_percent": -1.27, "mean_tensile_stress_in_plane_GPa": 6.3, "mean_bond_lengths_A": {"Si–Si": 2.39}, "band_gap_eV": {"HSE06": 0.91, "HSE06 with spin–orbit coupling": 0.909}, "HSE06_valleys_above_conduction_edge_eV": {"Δ": [-0.0, -0.0, 0.07], "X": [0.16, 0.16, 0.03], "L": [0.67, 0.67, 1.06, 1.06], "Γ": [1.86]}, "r2SCAN_splitting_of_top_two_valence_bands_eV": 0.353, "structure_before_relaxing": {"cell_A": [[3.957, 0.0, 0.0], [0.0, 5.596, 0.0], [0.0, 0.0, 3.773]], "symbols": ["Si", "Si", "Si", "Si"], "positions_A": [[0.0, 0.0, 0.943], [0.0, 1.399, 2.83], [1.978, 2.798, 2.83], [1.978, 4.197, 0.943]]}, "structure_after_relaxing": {"cell_A": [[3.957, 0.0, 0.0], [0.0, 5.596, 0.0], [0.0, 0.0, 3.792]], "symbols": ["Si", "Si", "Si", "Si"], "positions_A": [[0.0, -0.013, 0.948], [-0.0, 1.412, 2.844], [1.978, 2.785, 2.844], [1.978, 4.21, 0.948]]}}, "superlattice_before_relaxing": {"cell_A": [[7.914, 0.0, 0.0], [0.0, 11.192, 0.0], [0.0, 0.0, 30.971]], "symbols": ["Ge", "Ge", "Ge", "Ge", "Ge", "Ge", "Ge", "Si", "Si", "Ge", "Ge", "Ge", "Ge", "Ge", "Ge", "Ge", "Ge", "Ge", "Ge", "Ge", "Ge", "Ge", "Si", "Ge", "Si", "Si", "Ge", "Ge", "Si", "Ge", "Si", "Si", "Ge", "Ge", "Ge", "Ge", "Ge", "Ge", "Ge", "Si", "Si", "Ge", "Ge", "Ge", "Ge", "Ge", "Ge", "Ge", "Ge", "Ge", "Ge", "Ge", "Ge", "Ge", "Si", "Ge", "Si", "Si", "Ge", "Ge", "Si", "Ge", "Si", "Si", "Si", "Si", "Si", "Si", "Si", "Si", "Si", "Si", "Si", "Si", "Si", "Si", "Si", "Si", "Si", "Si", "Si", "Si", "Si", "Si", "Si", "Si", "Si", "Si", "Si", "Si", "Si", "Si", "Si", "Si", "Si", "Si", "Si", "Si", "Si", "Si", "Si", "Si", "Si", "Si", "Si", "Si", "Si", "Si", "Si", "Si", "Si", "Si", "Si", "Si", "Si", "Si", "Si", "Si", "Si", "Si", "Si", "Si", "Si", "Si", "Si", "Si", "Si", "Si"], "positions_A": [[7.909, 0.0, 0.983], [7.911, 1.405, 2.972], [1.984, 2.832, 2.989], [1.982, 4.256, 0.987], [7.879, 11.163, 4.943], [7.888, 1.435, 6.905], [1.988, 2.839, 6.887], [2.009, 4.23, 4.938], [7.902, 5.602, 0.979], [7.908, 6.967, 2.944], [2.008, 8.352, 2.959], [1.986, 9.788, 0.987], [0.019, 5.573, 4.945], [7.886, 6.996, 6.931], [1.983, 8.375, 6.916], [1.982, 9.781, 4.938], [3.962, 0.006, 0.98], [3.962, 1.399, 2.967], [5.933, 2.815, 2.959], [5.931, 4.227, 0.965], [3.992, 11.169, 4.947], [3.985, 1.429, 6.91], [5.928, 2.823, 6.916], [5.905, 4.203, 4.96], [3.969, 5.622, 1.004], [3.962, 6.947, 2.969], [5.904, 8.369, 2.99], [5.927, 9.759, 0.965], [3.94, 5.595, 4.92], [3.983, 6.973, 6.905], [5.93, 8.39, 6.888], [5.931, 9.753, 4.96], [7.909, 0.0, 8.884], [7.911, 1.405, 10.872], [1.984, 2.832, 10.89], [1.982, 4.256, 8.888], [7.879, 11.163, 12.844], [7.888, 1.435, 14.806], [1.988, 2.839, 14.788], [2.009, 4.23, 12.839], [7.902, 5.602, 8.88], [7.908, 6.967, 10.844], [2.008, 8.352, 10.86], [1.986, 9.788, 8.888], [0.019, 5.573, 12.846], [7.886, 6.996, 14.831], [1.983, 8.375, 14.817], [1.982, 9.781, 12.839], [3.962, 0.006, 8.88], [3.962, 1.399, 10.868], [5.933, 2.815, 10.859], [5.931, 4.227, 8.865], [3.992, 11.169, 12.848], [3.985, 1.429, 14.81], [5.928, 2.823, 14.817], [5.905, 4.203, 12.86], [3.969, 5.622, 8.905], [3.962, 6.947, 10.869], [5.904, 8.369, 10.891], [5.927, 9.759, 8.866], [3.94, 5.595, 12.82], [3.983, 6.973, 14.806], [5.93, 8.39, 14.788], [5.931, 9.753, 12.861], [0.0, 11.179, 16.749], [0.0, 1.412, 18.645], [1.978, 2.785, 18.645], [1.978, 4.21, 16.749], [0.0, 11.179, 20.542], [0.0, 1.412, 22.438], [1.978, 2.785, 22.438], [1.978, 4.21, 20.542], [0.0, 11.179, 24.334], [0.0, 1.412, 26.23], [1.978, 2.785, 26.23], [1.978, 4.21, 24.334], [0.0, 11.179, 28.126], [0.0, 1.412, 30.023], [1.978, 2.785, 30.023], [1.978, 4.21, 28.126], [0.0, 5.583, 16.749], [0.0, 7.008, 18.645], [1.978, 8.381, 18.645], [1.978, 9.806, 16.749], [0.0, 5.583, 20.542], [0.0, 7.008, 22.438], [1.978, 8.381, 22.438], [1.978, 9.806, 20.542], [0.0, 5.583, 24.334], [0.0, 7.008, 26.23], [1.978, 8.381, 26.23], [1.978, 9.806, 24.334], [0.0, 5.583, 28.126], [0.0, 7.008, 30.023], [1.978, 8.381, 30.023], [1.978, 9.806, 28.126], [3.957, 11.179, 16.749], [3.957, 1.412, 18.645], [5.935, 2.785, 18.645], [5.935, 4.21, 16.749], [3.957, 11.179, 20.542], [3.957, 1.412, 22.438], [5.935, 2.785, 22.438], [5.935, 4.21, 20.542], [3.957, 11.179, 24.334], [3.957, 1.412, 26.23], [5.935, 2.785, 26.23], [5.935, 4.21, 24.334], [3.957, 11.179, 28.126], [3.957, 1.412, 30.023], [5.935, 2.785, 30.023], [5.935, 4.21, 28.126], [3.957, 5.583, 16.749], [3.957, 7.008, 18.645], [5.935, 8.381, 18.645], [5.935, 9.806, 16.749], [3.957, 5.583, 20.542], [3.957, 7.008, 22.438], [5.935, 8.381, 22.438], [5.935, 9.806, 20.542], [3.957, 5.583, 24.334], [3.957, 7.008, 26.23], [5.935, 8.381, 26.23], [5.935, 9.806, 24.334], [3.957, 5.583, 28.126], [3.957, 7.008, 30.023], [5.935, 8.381, 30.023], [5.935, 9.806, 28.126]]}, "superlattice_after_relaxing": {"cell_A": [[7.914, 0.0, 0.0], [0.0, 11.192, 0.0], [0.0, 0.0, 30.971]], "symbols": ["Ge", "Ge", "Ge", "Ge", "Ge", "Ge", "Ge", "Si", "Si", "Ge", "Ge", "Ge", "Ge", "Ge", "Ge", "Ge", "Ge", "Ge", "Ge", "Ge", "Ge", "Ge", "Si", "Ge", "Si", "Si", "Ge", "Ge", "Si", "Ge", "Si", "Si", "Ge", "Ge", "Ge", "Ge", "Ge", "Ge", "Ge", "Si", "Si", "Ge", "Ge", "Ge", "Ge", "Ge", "Ge", "Ge", "Ge", "Ge", "Ge", "Ge", "Ge", "Ge", "Si", "Ge", "Si", "Si", "Ge", "Ge", "Si", "Ge", "Si", "Si", "Si", "Si", "Si", "Si", "Si", "Si", "Si", "Si", "Si", "Si", "Si", "Si", "Si", "Si", "Si", "Si", "Si", "Si", "Si", "Si", "Si", "Si", "Si", "Si", "Si", "Si", "Si", "Si", "Si", "Si", "Si", "Si", "Si", "Si", "Si", "Si", "Si", "Si", "Si", "Si", "Si", "Si", "Si", "Si", "Si", "Si", "Si", "Si", "Si", "Si", "Si", "Si", "Si", "Si", "Si", "Si", "Si", "Si", "Si", "Si", "Si", "Si", "Si", "Si"], "positions_A": [[7.917, 0.009, 0.956], [7.912, 1.404, 2.959], [1.985, 2.837, 2.988], [1.983, 4.231, 0.961], [7.876, 11.166, 4.937], [7.887, 1.436, 6.904], [1.988, 2.841, 6.888], [2.01, 4.232, 4.938], [7.913, 5.615, 0.946], [7.91, 6.965, 2.929], [2.01, 8.355, 2.948], [1.986, 9.761, 0.947], [0.02, 5.575, 4.937], [7.886, 6.997, 6.928], [1.983, 8.379, 6.914], [1.982, 9.785, 4.931], [3.954, 0.018, 0.939], [3.961, 1.396, 2.949], [5.932, 2.824, 2.946], [5.93, 4.236, 0.944], [3.995, 11.171, 4.939], [3.986, 1.43, 6.908], [5.928, 2.825, 6.918], [5.904, 4.201, 4.958], [3.957, 5.637, 0.99], [3.96, 6.941, 2.969], [5.902, 8.371, 2.994], [5.928, 9.765, 0.972], [3.94, 5.597, 4.921], [3.984, 6.975, 6.905], [5.93, 8.392, 6.892], [5.931, 9.751, 4.965], [7.909, 0.003, 8.889], [7.91, 1.408, 10.881], [1.984, 2.838, 10.899], [1.983, 4.257, 8.891], [7.878, 11.165, 12.853], [7.887, 1.412, 14.838], [1.987, 2.837, 14.814], [2.011, 4.227, 12.856], [7.903, 5.604, 8.879], [7.908, 6.964, 10.848], [2.01, 8.351, 10.869], [1.987, 9.788, 8.893], [0.021, 5.58, 12.859], [7.886, 7.004, 14.85], [1.984, 8.405, 14.862], [1.983, 9.779, 12.853], [3.963, 0.009, 8.885], [3.963, 1.403, 10.879], [5.933, 2.823, 10.871], [5.931, 4.229, 8.869], [3.994, 11.174, 12.863], [3.986, 1.403, 14.857], [5.929, 2.822, 14.853], [5.904, 4.201, 12.884], [3.969, 5.624, 8.903], [3.963, 6.943, 10.867], [5.903, 8.367, 10.897], [5.928, 9.758, 8.871], [3.939, 5.603, 12.821], [3.984, 6.98, 14.805], [5.93, 8.418, 14.815], [5.931, 9.751, 12.867], [-0.007, 11.171, 16.774], [-0.002, 1.412, 18.655], [1.978, 2.782, 18.644], [1.978, 4.234, 16.772], [0.001, 11.177, 20.546], [-0.001, 1.412, 22.438], [1.978, 2.785, 22.436], [1.978, 4.208, 20.54], [-0.001, 11.177, 24.33], [-0.001, 1.408, 26.224], [1.978, 2.78, 26.223], [1.978, 4.209, 24.332], [-0.0, 11.177, 28.12], [-0.0, 1.435, 29.991], [1.979, 2.787, 29.996], [1.977, 4.212, 28.111], [-0.01, 5.571, 16.782], [-0.002, 7.01, 18.657], [1.977, 8.378, 18.654], [1.98, 9.832, 16.788], [0.0, 5.581, 20.547], [-0.001, 7.006, 22.44], [1.978, 8.378, 22.439], [1.978, 9.803, 20.548], [-0.001, 5.582, 24.335], [-0.001, 7.01, 26.228], [1.978, 8.382, 26.224], [1.978, 9.804, 24.33], [-0.001, 5.576, 28.115], [-0.0, 7.001, 30.005], [1.978, 8.351, 29.981], [1.978, 9.806, 28.116], [3.964, 11.167, 16.788], [3.959, 1.414, 18.66], [5.936, 2.777, 18.655], [5.935, 4.204, 16.767], [3.955, 11.177, 20.548], [3.957, 1.412, 22.438], [5.935, 2.785, 22.435], [5.935, 4.211, 20.542], [3.956, 11.176, 24.329], [3.957, 1.407, 26.221], [5.935, 2.779, 26.22], [5.935, 4.208, 24.33], [3.956, 11.175, 28.115], [3.956, 1.439, 29.978], [5.934, 2.786, 29.987], [5.936, 4.212, 28.106], [3.966, 5.569, 16.764], [3.959, 7.011, 18.644], [5.936, 8.377, 18.642], [5.934, 9.801, 16.745], [3.956, 5.582, 20.539], [3.957, 7.005, 22.438], [5.935, 8.379, 22.432], [5.935, 9.806, 20.537], [3.957, 5.583, 24.337], [3.956, 7.009, 26.235], [5.935, 8.382, 26.227], [5.935, 9.804, 24.328], [3.957, 5.575, 28.128], [3.956, 7.003, 30.024], [5.935, 8.353, 29.997], [5.935, 9.807, 28.124]]}, "run_times": ["r²SCAN+rVV10 relaxation of a strained layer in VASP, 2 runs (4 to 32 atoms): 120 to 1,791 s each on 16 vCPUs (AMD EPYC, Intel Xeon).", "r²SCAN and HSE06 levels of a strained layer in VASP, 2 runs (4 to 32 atoms): 34 to 3,064 s each on 16 vCPUs (Intel Xeon).", "r²SCAN levels of a strained layer, without and with spin–orbit coupling, in VASP, 2 runs (4 to 32 atoms): 26 to 705 s each on 16 vCPUs (AMD EPYC, Intel Xeon).", "r²SCAN relaxation of the superlattice in VASP (128 atoms): 1,153 s on 60 vCPUs (AMD EPYC)."]}